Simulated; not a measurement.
{"formula": "Y2Bi2O7", "space_group": "P2_1", "property": "electric field gradients and quadrupole couplings", "method": {"name": "r²SCAN", "program": "dft", "known_error": "In our tests on 74 crystals, 83 quadrupole couplings of various elements lay typically 10% from the measured ones, and within 25% four times in five, though small ones can be far off."}, "notes": ["The gradients are for atoms at rest. Vzz is the tensor's principal value of largest size. A coupling is the size of eQVzz/h, for the isotope's tabulated quadrupole moment Q (Stone, IAEA, INDC(NDS)-0833, 2021, and for Bi arXiv:2503.19488). A site's number counts its element's sites in the structure's order. The gradients are calculated with harder PAW data than usual, which can change the gradients at elements other than Bi by about a tenth.", "Spin–orbit coupling is left out, which can move the gradients at and beside Bi. In our tests it moved some heavy elements' by next to nothing, and Bi's in Bi₂Se₃ by over half."], "caution": "Some of these results are doubtful; see the notes after them.", "structure": {"cell": {"a": 8.071, "b": 5.749, "c": 13.854, "beta": 100.48}, "sites": [["Y", "2a", 0.1189, 0, 0.0587], ["Y", "2a", 0.2706, 0.4614, 0.4364], ["Y", "2a", 0.2958, 0.9297, 0.6322], ["Y", "2a", 0.3572, 0.4831, 0.8873], ["Bi", "2a", 0.0244, 0.4445, 0.6156], ["Bi", "2a", 0.0728, 0.9506, 0.817], ["Bi", "2a", 0.4112, 0.4809, 0.1663], ["Bi", "2a", 0.447, 0.9659, 0.3505], ["O", "2a", 0.0232, 0.5744, 0.3208], ["O", "2a", 0.0754, 0.233, 0.9154], ["O", "2a", 0.1074, 0.7311, 0.5199], ["O", "2a", 0.165, 0.3385, 0.1456], ["O", "2a", 0.1515, 0.6588, 0.7506], ["O", "2a", 0.1522, 0.7331, 0.9421], ["O", "2a", 0.2096, 0.1199, 0.3678], ["O", "2a", 0.2795, 0.2843, 0.5799], ["O", "2a", 0.3208, 0.1208, 0.8026], ["O", "2a", 0.359, 0.8257, 0.1323], ["O", "2a", 0.4163, 0.5482, 0.3157], ["O", "2a", 0.4389, 0.3067, 0.039], ["O", "2a", 0.451, 0.7349, 0.5362], ["O", "2a", 0.4652, 0.6864, 0.7638]], "relaxed_in": "r²SCAN", "starting_structure": "a calculated one from the Materials Project"}, "values": {"sites": {"Y1": {"Vzz_1e21_V_per_m2": -11.5, "asymmetry": 0.43}, "Y2": {"Vzz_1e21_V_per_m2": -9.5, "asymmetry": 0.7}, "Y3": {"Vzz_1e21_V_per_m2": -6.42, "asymmetry": 0.85}, "Y4": {"Vzz_1e21_V_per_m2": 5.46, "asymmetry": 0.98}, "Bi1": {"Vzz_1e21_V_per_m2": -13.3, "asymmetry": 0.46, "Vzz_axis": "towards a neighbouring O", "isotope": "209Bi", "quadrupole_coupling_size_MHz": 135, "highest_NQR_line_MHz": 22.2}, "Bi2": {"Vzz_1e21_V_per_m2": 33.9, "asymmetry": 0.25, "Vzz_axis": "towards a neighbouring O", "isotope": "209Bi", "quadrupole_coupling_size_MHz": 346, "highest_NQR_line_MHz": 57.3}, "Bi3": {"Vzz_1e21_V_per_m2": 28.7, "asymmetry": 0.4, "Vzz_axis": "towards a neighbouring O", "isotope": "209Bi", "quadrupole_coupling_size_MHz": 293, "highest_NQR_line_MHz": 48.3}, "Bi4": {"Vzz_1e21_V_per_m2": 26.1, "asymmetry": 0.64, "Vzz_axis": "at 87° to its shortest bond (to O)", "isotope": "209Bi", "quadrupole_coupling_size_MHz": 266, "highest_NQR_line_MHz": 42.9}, "O1": {"Vzz_1e21_V_per_m2": 12.1, "asymmetry": 0.05, "isotope": "17O", "quadrupole_coupling_size_MHz": 7.5, "highest_NQR_line_MHz": 2.25}, "O2": {"Vzz_1e21_V_per_m2": 9.06, "asymmetry": 0.21, "isotope": "17O", "quadrupole_coupling_size_MHz": 5.61, "highest_NQR_line_MHz": 1.67}, "O3": {"Vzz_1e21_V_per_m2": 5.85, "asymmetry": 0.07, "isotope": "17O", "quadrupole_coupling_size_MHz": 3.62, "highest_NQR_line_MHz": 1.08}, "O4": {"Vzz_1e21_V_per_m2": 9.29, "asymmetry": 0.7, "isotope": "17O", "quadrupole_coupling_size_MHz": 5.75, "highest_NQR_line_MHz": 1.6}, "O5": {"Vzz_1e21_V_per_m2": 11.1, "asymmetry": 0.25, "isotope": "17O", "quadrupole_coupling_size_MHz": 6.89, "highest_NQR_line_MHz": 2.04}, "O6": {"Vzz_1e21_V_per_m2": 8.3, "asymmetry": 0.15, "isotope": "17O", "quadrupole_coupling_size_MHz": 5.14, "highest_NQR_line_MHz": 1.53}, "O7": {"Vzz_1e21_V_per_m2": 5.47, "asymmetry": 0.58, "isotope": "17O", "quadrupole_coupling_size_MHz": 3.39, "highest_NQR_line_MHz": 0.96}, "O8": {"Vzz_1e21_V_per_m2": 2.66, "asymmetry": 0.48, "isotope": "17O", "quadrupole_coupling_size_MHz": 1.65, "highest_NQR_line_MHz": 0.475}, "O9": {"Vzz_1e21_V_per_m2": 7.31, "asymmetry": 0.45, "isotope": "17O", "quadrupole_coupling_size_MHz": 4.53, "highest_NQR_line_MHz": 1.31}, "O10": {"Vzz_1e21_V_per_m2": 11.7, "asymmetry": 0.31, "isotope": "17O", "quadrupole_coupling_size_MHz": 7.26, "highest_NQR_line_MHz": 2.14}, "O11": {"Vzz_1e21_V_per_m2": 9.36, "asymmetry": 0.08, "isotope": "17O", "quadrupole_coupling_size_MHz": 5.8, "highest_NQR_line_MHz": 1.74}, "O12": {"Vzz_1e21_V_per_m2": 11.8, "asymmetry": 0.22, "isotope": "17O", "quadrupole_coupling_size_MHz": 7.28, "highest_NQR_line_MHz": 2.16}, "O13": {"Vzz_1e21_V_per_m2": 6.21, "asymmetry": 0.33, "isotope": "17O", "quadrupole_coupling_size_MHz": 3.85, "highest_NQR_line_MHz": 1.13}, "O14": {"Vzz_1e21_V_per_m2": 9.22, "asymmetry": 0.33, "isotope": "17O", "quadrupole_coupling_size_MHz": 5.71, "highest_NQR_line_MHz": 1.68}}}, "ground_state": {"method": "r²SCAN", "program": "dft", "energy_above_hull_meV_per_atom": 115, "magnetic_order": "none"}, "notes_on_the_results": {"notes": ["By Löwdin's projections, Bi2's p orbital along the axis of Vzz holds 0.56 electrons, and the two across it 0.57 each on average; Bi3's p orbital along the axis of Vzz holds 0.56 electrons, and the two across it 0.57 each on average; Bi4's p orbital along the axis of Vzz holds 0.51 electrons, and the two across it 0.56 each on average. These counts move charge from anions to cations, so they compare only between sites with like neighbours, and to about 0.03 electron. In our tests an imbalance of under 0.2 electron followed the gradient poorly.", "Where the asymmetry is near 1, Vzz's sign and axis say little.", "The remaining notes are on the crystal's structure and ground state.", "Learned potentials relaxed some other structures of this formula and put them higher, and DFT didn't calculate them, so one may still be lower.", "The ground state's band edges weren't searched for again with spin–orbit coupling, so its gap with that may be too wide.", "In r²SCAN, a gap as narrow as this crystal's is often half the real one, or less."]}, "run_times": {"this_property": ["r²SCAN single point with electric field gradients (44 atoms, 72 k-points, 800 eV cutoff): 5.0 min on 16 vCPUs (Intel Xeon).", "r²SCAN single point (44 atoms, 72 k-points): 2.7 min on 16 vCPUs (Intel Xeon).", "Together these used 2.1 vCPU-hours."]}}